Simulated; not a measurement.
{"formula": "Cs2AgNp3S8", "space_group": "P1", "property": "Bader charges", "method": {"name": "r²SCAN+rVV10, with Bader's analysis of the density", "program": "our DFT code", "known_error": "In our tests on over 100 crystals, our DFT code's and VASP's mean charges of an element differed by 0.01 e in the median, and by about 0.3 e at most, in perchlorates, where our DFT code's match a calculation with all the electrons."}, "notes": ["Sites are numbered by element in the order of the structure's list, and are given only where an element's atoms differ by 0.05 e or more.", "A Bader charge is not an oxidation state: in a salt it's usually smaller, and in an alloy it also counts how the atoms share the space.", "Our own script averages the atoms' charges, and gives any maximum of the density on a bond between two like atoms of a non-metal or metalloid to those atoms.", "The values leave out spin–orbit coupling.", "The remaining notes are on the crystal's structure and ground state.", "A partly filled 5f shell has several states in r²SCAN, and a calculation can end in one that is up to 0.1 eV per atom above the lowest, with another gap and another ranking of the magnetic orders. An order of the 5f electrons can distort a crystal far more here than it really does: in our tests it strained a cubic one by 3.5%.", "The ground state's moments on neptunium are the spins alone, without the orbital moments that spin–orbit coupling brings. The real moments on neptunium, and their order, may be quite different, or they may vanish.", "r²SCAN puts the filled 5f levels of neptunium too high and the empty ones too low, so the real gap may be much wider than r²SCAN's.", "r²SCAN+rVV10 can choose the wrong magnetic order, or give one to a crystal that really has none."], "caution": "The crystal's structure or ground state is in some doubt; see the notes after the results.", "values": {"mean_charges_e": {"Cs": 0.84, "Ag": 0.49, "Np": 2.03, "S": -1.03}, "charges_of_unlike_sites_e": {"S1": -1.01, "S2": -1.13, "S3": -1.01, "S4": -1.06, "S5": -1.05, "S6": -0.92, "S7": -1.07, "S8": -1.02}, "mean_basin_volumes_Å3": {"Cs": 39.0, "Ag": 20.0, "Np": 18.8, "S": 31.8}}, "structure": {"cell": {"a": 7.867, "b": 7.933, "c": 8.473, "alpha": 102.9, "beta": 91.32, "gamma": 118.75}, "sites": [["Cs", "1a", 0, 0, 0], ["Cs", "1a", 0.3343, 0.6759, 0.0115], ["Ag", "1a", 0.4736, 0.9148, 0.5204], ["Np", "1a", 0.4178, 0.3434, 0.5028], ["Np", "1a", 0.9125, 0.838, 0.4931], ["Np", "1a", 0.9142, 0.3439, 0.5006], ["S", "1a", 0.0998, 0.7174, 0.6675], ["S", "1a", 0.112, 0.2303, 0.6781], ["S", "1a", 0.1957, 0.4246, 0.3264], ["S", "1a", 0.2235, 0.9575, 0.3341], ["S", "1a", 0.612, 0.7319, 0.6661], ["S", "1a", 0.649, 0.2831, 0.6928], ["S", "1a", 0.7143, 0.4491, 0.32], ["S", "1a", 0.7391, 0.9713, 0.3183]], "relaxed_in": "r²SCAN+rVV10", "starting_structure": "a calculated one from the Alexandria database"}, "ground_state": {"method": "r²SCAN+rVV10", "program": "our DFT code", "energy_above_hull_meV_per_atom": 100, "magnetic_order": "ferromagnetic", "kind_of_order_is_decided_in_this_method": false}, "notes_on_the_results": {"notes": ["The basins leave out 8% of the cell, where the density is under 0.001 electrons per bohr³.", "The remaining notes are on the crystal's structure and ground state.", "The crystal's relaxation began in space group R3m with 14 atoms in the primitive cell, and didn't keep that symmetry.", "The magnetic order is undecided, since an order that lay near or below parallel spins in rougher runs has no final run on this structure."]}, "run_times": {"this_property": ["Our DFT code, r²SCAN+rVV10 single point with Bader charges, with its SCF unconverged (28 atoms, 48 k-points, spin-polarised): 13 min on 16 vCPUs (AMD EPYC).", "Our DFT code, r²SCAN+rVV10 single point with Bader charges (28 atoms, 48 k-points, spin-polarised): 32 min on 32 vCPUs (Intel Xeon).", "Together these used 20 vCPU-hours."]}}